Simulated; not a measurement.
{"material": "amorphous ZnSnO₃", "defect": "Si in place of Zn", "method": "These results are calculated by density functional theory, in the hybrid HSE06 unless a key names another functional. The film is modelled by 6 periodic cells, with no surface, which were chosen from 8 for a low energy and a wide gap. First the learned potential PET-MAD-S 1.6 quenched them from the melt at about 60 K/ps, with springs to keep hot anions from pairing. r²SCAN then aged each by keeping whichever of over 100 local disturbances lowered it, and r²SCAN+rVV10 relaxed it to zero stress. Plain r²SCAN then relaxed its atoms once more. Each site is a random Zn atom of a cell. The film only relaxes about the defect, and isn't melted or annealed with it, so an impurity that was there during growth may be bonded otherwise. Our plane-wave PAW DFT code relaxed each charge at fixed volume and spin, first in r²SCAN (500 eV) from distorted starts and from the neighbouring charges' structures, and then in HSE06 (450 eV) from the best of those, at the k-point (¼, ¼, ¼), with Γ too for the band edges. Spin–orbit coupling and zero-point motion are left out. Charged cells have Kumagai and Oba's correction, and vertical levels that of Gake et al., both in our own code, with the film's dielectric constants from perturbation theory in r²SCAN, at Γ in one to three of its cells.", "known_error": "In our tests, mostly on vacancies, H and main-group guests in oxides and nitrides, a site's thermodynamic level in HSE06 moved by 0.05 eV in VASP at the same structures (root mean square), by 0.2 in a cell four times as large, and by 0.2 with 60% more starts, which moved a mean of six sites by 0.1. Most hardly moved, and a few by 1 eV or more. Those starts moved HSE06's vertical levels by 0.4 eV, and formation energies in both HSE06 and r²SCAN by 0.2, apart from two sites in Si₃N₄. Where we compared them, HSE06's gaps of such cells lay from about 1.5 eV under measured ones (SiO₂ and AlN) to about 1 over (Nb₂O₅), so whether a level near an edge is in a real film's gap isn't settled.", "check_against_measurements": "In HSE06, eleven vertical levels in amorphous oxides were 0.9 eV from measured absorption, photoemission and detrapping energies (root mean square), which misses our bar of 0.6, though an absorption also has the attraction that these leave out. The error in a change was 1.2 eV, against 2.1 for predicting none. HSE06's thermodynamic levels in two silicate glasses failed against redox potentials in melts: under 80% of pairs were in order, and changes were worse than predicting none. A melt compensates each charge and these cells don't, and the errors follow the defect's charge, by about 1 eV for each unit.", "definitions": "A level is the Fermi level at which two relaxed charges are equal in energy, whatever barrier lies between them. A vertical level keeps the atoms of its first charge, and has no attraction between electron and hole. Each method's edges are its own highest filled and lowest empty levels of the same cell with nothing added. They can be tail states, and they and the film's own traps can lie on the miscoordinated atoms that a fast quench leaves. U is the level at which a charge gains an electron less that at which it loses one. It is given only at sites where every carrier is on or beside the defect, and the spin on the Si changes in both steps with no bond between anions made or broken, so its mean needn't be the difference of the mean levels. A carrier counts as spread if under about half of it lies in a sphere of 15 atoms' volume. So small a cell can't hold a shallow, hydrogen-like state. A state with no unpaired electron is spin-restricted. Each method has its own state of each charge, which is the lowest that it found, except that one with a spread carrier has to be 0.7 eV lower to count, and one with a carrier trapped elsewhere 0.5 eV. Charges that weren't tried can be lower, as the film itself can trap further carriers. A bond is any contact within 0.45 Å of the covalent radii's sum that no third atom bridges at over 80°. Formation energies have the Fermi level at the method's own valence edge, and exchange atoms with Si and hcp Zn. They leave out what the glass itself gained, where undoing the defect shows a gain. If the Si held all the change, its formal valence would be the charge plus 2. An atom's spin or share is that in its Voronoi cell.", "charges_tried": ["+2", "+1", "0", "−1"], "site": "5 of 6", "place_angstrom": [0.98, 0.76, 8.34], "bonds_of_the_Zn_that_was_there_in_r2scan": "O at 1.95, O at 1.96, O at 2.03, O at 2.10 Å", "the_host_cells_atoms_by_number_of_bonds_in_r2scan": {"O": {"3": 44, "4": 19}, "Sn": {"5": 6, "6": 15}, "Zn": {"3": 1, "4": 15, "5": 5}}, "structure_before_relaxing_made_from_the_r2scan_host": {"lattice_angstrom": [[10.829, -0.054, -0.116], [-0.051, 10.991, 0.168], [-0.115, 0.17, 10.831]], "positions_angstrom": {"O1": [5.59, 1.34, 6.99], "O2": [10.02, 7.13, 3.83], "O3": [5.53, 1.42, 10.45], "O4": [0.97, 8.15, 5.74], "O5": [3.1, 6.61, 8.19], "O6": [7.96, 2.64, 5.92], "O7": [8.58, 5.85, 9.74], "O8": [3.0, 1.12, 8.79], "O9": [9.78, 3.94, 2.46], "O10": [4.75, 8.95, 3.37], "O11": [2.29, 5.01, 5.63], "O12": [2.45, 0.02, 1.31], "O13": [3.14, 5.42, 10.56], "O14": [0.18, 4.65, 10.52], "O15": [4.3, 9.68, 7.27], "O16": [6.32, 9.38, 0.71], "O17": [3.99, 10.98, 5.03], "O18": [1.65, 11.0, 6.86], "O19": [8.86, 8.48, 10.56], "O20": [10.04, 9.82, 4.89], "O21": [0.06, 1.63, 1.02], "O22": [8.53, 11.06, 10.57], "O23": [6.7, 10.26, 5.08], "O24": [7.37, 0.75, 2.51], "O25": [5.36, 3.75, 1.13], "O26": [0.18, 2.15, 6.53], "O27": [10.34, 6.23, 1.42], "O28": [4.1, 4.98, 3.24], "O29": [10.47, 1.85, 9.08], "O30": [9.43, 8.11, 7.89], "O31": [7.02, 9.9, 8.58], "O32": [8.67, 6.55, 5.96], "O33": [-0.08, 9.27, 1.86], "O34": [9.08, 0.14, 7.23], "O35": [9.76, 4.13, 7.56], "O36": [1.73, 3.93, 8.41], "O37": [1.72, 7.09, 3.13], "O38": [7.68, 6.02, 1.39], "O39": [1.74, 1.89, 4.02], "O40": [0.34, 10.25, 9.75], "O41": [8.08, 3.14, 0.38], "O42": [8.03, 9.15, 2.89], "O43": [6.97, 3.7, 3.3], "O44": [9.81, 1.39, 3.95], "O45": [5.64, 7.29, 9.68], "O46": [4.26, 2.4, 3.42], "O47": [1.15, 7.55, 10.08], "O48": [1.65, 4.16, 2.46], "O49": [5.39, 4.43, 5.74], "O50": [2.81, 2.67, 11.07], "O51": [6.69, 6.54, 3.9], "O52": [7.55, 2.42, 8.59], "O53": [7.12, 5.17, 7.52], "O54": [5.1, 3.88, 8.73], "O55": [4.78, 6.73, 1.62], "O56": [3.26, 2.58, 6.41], "O57": [4.83, 0.5, 1.97], "O58": [1.57, 10.34, 3.98], "O59": [0.53, 6.11, 7.54], "O60": [10.59, 4.4, 4.78], "O61": [3.67, 9.74, 10.33], "O62": [3.77, 7.46, 5.21], "O63": [6.07, 7.85, 6.53], "Sn64": [9.12, 9.78, 8.98], "Sn65": [6.37, 3.23, 7.13], "Sn66": [3.69, 0.75, 10.75], "Sn67": [3.3, 4.15, 1.37], "Sn68": [0.3, 5.53, 3.24], "Sn69": [3.69, 3.75, 4.83], "Sn70": [9.11, 6.01, 7.84], "Sn71": [0.68, 4.13, 6.64], "Sn72": [3.1, 0.59, 3.19], "Sn73": [9.31, 4.73, 0.6], "Sn74": [6.05, 5.35, 2.4], "Sn75": [2.3, 6.93, 6.41], "Sn76": [0.51, 0.6, 5.14], "Sn77": [6.04, 2.21, 2.37], "Sn78": [6.69, 6.14, 5.83], "Sn79": [0.55, 8.67, 3.74], "Sn80": [3.68, 0.59, 6.79], "Sn81": [4.95, 9.14, 5.39], "Sn82": [1.51, 5.75, 9.39], "Sn83": [6.21, 10.0, 2.59], "Sn84": [9.23, 2.17, 7.5], "Zn85": [6.58, 10.94, 10.15], "Zn86": [8.8, 9.61, 1.2], "Zn87": [7.02, 11.01, 6.89], "Zn88": [3.4, 3.05, 8.45], "Zn89": [4.63, 5.74, 9.18], "Zn90": [8.48, 10.83, 4.2], "Zn91": [3.67, 7.14, 3.21], "Zn92": [6.38, 3.17, 10.1], "Zn93": [0.3, 2.49, 2.72], "Zn94": [9.81, 8.19, 5.99], "Zn95": [5.59, 8.6, 8.3], "Zn96": [10.76, 7.73, 0.39], "Zn97": [8.34, 7.21, 2.96], "Zn98": [9.13, 1.87, 10.69], "Zn99": [8.88, 3.23, 4.21], "Zn100": [0.57, 10.82, 0.89], "Zn101": [7.39, 7.23, 10.49], "Zn102": [1.99, 9.17, 9.72], "Zn103": [4.83, 8.13, 0.33], "Zn104": [0.9, 2.86, 10.41], "Si105": [0.98, 0.76, 8.34]}}, "gap_in_hse06_ev": 2.44, "gap_in_r2scan_ev": 1.25, "levels": [{"charges": "+2/+1", "above_valence_edge_in_hse06_ev": null, "below_conduction_edge_in_hse06_ev": null, "notes_on_hse06": ["Here there is no value, as a carrier is spread over the cell at charge +1."]}, {"charges": "+1/0", "above_valence_edge_in_hse06_ev": null, "below_conduction_edge_in_hse06_ev": null, "notes_on_hse06": ["Here there is no value, as a carrier is spread over the cell at charge +1."]}, {"charges": "0/−1", "above_valence_edge_in_hse06_ev": null, "below_conduction_edge_in_hse06_ev": null, "notes_on_hse06": ["Here there is no value, as a carrier is spread over the cell at charge −1."]}, {"charges": "+2/0", "above_valence_edge_in_hse06_ev": 2.75, "below_conduction_edge_in_hse06_ev": -0.31, "above_valence_edge_in_r2scan_ev": 1.83, "notes_on_hse06": ["Here it lies above the conduction edge, so charge 0 is at best metastable.", "Here a carrier lies mainly on the film's atoms beyond the defect's first neighbours at charge 0, in a trap that the film has anyway or that the defect made."]}], "states_in_hse06": [{"charge": "+2", "unpaired_electrons": 0, "lowest_of_the_charges_tried_at_fermi_levels": "throughout the gap", "formation_energy_in_r2scan_ev": -5.59, "correction_included_in_hse06_ev": 0.42, "bonds_of_the_added_Si": "O at 1.62, O at 1.63, O at 1.66, O at 1.70 Å", "unpaired_electrons_tried_in_either_method": [0], "starts": {"HSE06": 1, "r²SCAN": 7}, "largest_force_ev_per_angstrom": 0.043, "relaxed_positions_of_atoms_that_moved_over_0.15_angstrom": {"O3": [5.4, 1.35, 10.22], "O8": [2.75, 0.94, 8.82], "O17": [3.84, 10.87, 5.08], "O18": [1.55, 11.19, 6.94], "O23": [6.62, 10.37, 4.94], "O24": [7.42, 0.83, 2.26], "O26": [0.03, 2.22, 6.31], "O29": [10.98, 1.62, 8.74], "O40": [0.56, 10.15, 9.22], "O46": [4.37, 2.3, 3.68], "O58": [1.45, 10.42, 3.9], "Zn86": [8.7, 9.52, 1.1], "Zn98": [8.74, 1.66, 11.52], "Zn100": [0.53, 10.91, 1.51], "Zn102": [2.13, 8.95, 9.65], "Si105": [1.17, 0.52, 8.35]}}, {"charge": "+1", "unpaired_electrons": 1, "carriers": "some spread over the cell", "bonds_of_the_added_Si": "O at 1.62, O at 1.63, O at 1.66, O at 1.70 Å", "atoms_with_most_spin": [{"atom": "Sn69", "spin": 0.04, "from_the_added_atom_angstrom": 5.4, "bonds": "O at 2.02, O at 2.02, O at 2.04, O at 2.04, O at 2.05 Å"}], "unpaired_electrons_tried_in_either_method": [1], "starts": {"HSE06": 4, "r²SCAN": 12}, "largest_force_ev_per_angstrom": 0.012, "relaxed_positions_of_atoms_that_moved_over_0.15_angstrom": {"O3": [5.39, 1.35, 10.19], "O8": [2.74, 0.93, 8.82], "O17": [3.83, 10.86, 5.08], "O18": [1.53, 11.18, 6.94], "O23": [6.62, 10.37, 4.93], "O24": [7.44, 0.82, 2.26], "O26": [0.04, 2.23, 6.32], "O29": [10.98, 1.61, 8.74], "O40": [0.56, 10.14, 9.21], "O46": [4.39, 2.3, 3.67], "O58": [1.45, 10.43, 3.9], "Zn86": [8.69, 9.53, 1.1], "Zn98": [8.74, 1.66, 11.53], "Zn100": [0.54, 10.91, 1.51], "Zn102": [2.15, 8.93, 9.62], "Si105": [1.17, 0.51, 8.35]}}, {"charge": "0", "unpaired_electrons": 0, "carriers": "some trapped elsewhere in the film", "formation_energy_in_r2scan_ev": -1.93, "bonds_of_the_added_Si": "O at 1.62, O at 1.63, O at 1.66, O at 1.69 Å", "trapped_pairs": [{"what": "a pair of electrons", "mainly_on": [{"atom": "Sn77", "share": 0.35, "from_the_added_atom_angstrom": 7.1, "bonds": "O at 2.01, O at 2.18 Å"}, {"atom": "O43", "share": 0.13, "from_the_added_atom_angstrom": 7.7, "bonds": "Sn at 2.01, Sn at 2.06, Zn at 2.16 Å"}]}], "other_minima": [{"uncorrected_energy_over_this_in_hse06_ev": 0.31, "unpaired_electrons": 0, "carriers": "some spread over the cell"}, {"uncorrected_energy_over_this_in_hse06_ev": 0.96, "unpaired_electrons": 2, "carriers": "some away from the defect"}], "unpaired_electrons_tried_in_either_method": [0, 2], "starts": {"HSE06": 3, "r²SCAN": 22}, "largest_force_ev_per_angstrom": 0.019, "relaxed_positions_of_atoms_that_moved_over_0.15_angstrom": {"O3": [5.29, 1.4, 10.15], "O5": [3.02, 6.89, 8.32], "O8": [2.76, 0.91, 8.77], "O12": [2.27, 0.11, 1.34], "O13": [3.06, 5.28, 10.61], "O14": [0.13, 4.46, 10.49], "O16": [6.38, 9.54, 0.58], "O18": [1.51, 11.15, 6.92], "O21": [-0.17, 1.65, 1.09], "O24": [7.39, 0.79, 2.3], "O25": [5.34, 3.95, 1.07], "O26": [0.02, 2.21, 6.33], "O29": [11.01, 1.59, 8.75], "O35": [9.86, 4.04, 7.66], "O36": [1.89, 3.98, 8.35], "O39": [1.55, 1.81, 3.99], "O40": [0.59, 10.1, 9.21], "O43": [7.14, 3.85, 3.37], "O44": [9.62, 1.33, 3.92], "O46": [3.88, 2.57, 3.16], "O50": [2.79, 2.57, 10.95], "O52": [7.59, 2.28, 8.63], "O56": [3.13, 2.56, 6.25], "O57": [4.66, 0.38, 1.94], "Sn65": [6.39, 3.27, 7.31], "Sn66": [3.66, 0.58, 10.88], "Sn67": [3.39, 3.97, 1.48], "Sn76": [0.34, 0.6, 5.08], "Sn77": [6.3, 2.05, 3.72], "Sn82": [1.43, 5.64, 9.47], "Sn83": [6.14, 10.1, 2.46], "Zn85": [6.67, 11.19, 9.98], "Zn86": [8.59, 9.52, 1.07], "Zn88": [3.4, 3.03, 9.04], "Zn89": [4.54, 5.78, 9.34], "Zn90": [8.43, 10.68, 4.13], "Zn92": [6.19, 3.17, 10.43], "Zn98": [8.58, 1.66, 11.71], "Zn99": [9.01, 3.34, 4.32], "Zn100": [0.37, 10.88, 1.35], "Zn102": [2.2, 8.78, 9.49], "Zn104": [0.76, 2.67, 10.47], "Si105": [1.19, 0.48, 8.34]}}, {"charge": "−1", "unpaired_electrons": 1, "carriers": "some spread over the cell", "bonds_of_the_added_Si": "O at 1.63, O at 1.63, O at 1.66, O at 1.69 Å", "atoms_with_most_spin": [{"atom": "Sn69", "spin": 0.03, "from_the_added_atom_angstrom": 5.5, "bonds": "O at 2.00, O at 2.03, O at 2.04, O at 2.05, O at 2.10 Å"}], "other_minima": [{"uncorrected_energy_over_this_in_hse06_ev": 0.24, "unpaired_electrons": 1}], "unpaired_electrons_tried_in_either_method": [1], "starts": {"HSE06": 2, "r²SCAN": 19}, "largest_force_ev_per_angstrom": 0.016, "relaxed_positions_of_atoms_that_moved_over_0.15_angstrom": {"O3": [5.28, 1.39, 10.14], "O5": [3.01, 6.94, 8.34], "O8": [2.75, 0.9, 8.79], "O12": [2.27, 0.1, 1.34], "O13": [3.05, 5.29, 10.62], "O14": [0.11, 4.45, 10.5], "O16": [6.38, 9.53, 0.57], "O18": [1.49, 11.14, 6.93], "O21": [-0.17, 1.65, 1.09], "O24": [7.39, 0.78, 2.29], "O25": [5.34, 3.95, 1.07], "O26": [0.01, 2.21, 6.33], "O29": [11.01, 1.57, 8.76], "O35": [9.86, 4.03, 7.67], "O36": [1.88, 3.98, 8.37], "O39": [1.54, 1.8, 4.0], "O40": [0.58, 10.08, 9.22], "O43": [7.13, 3.85, 3.37], "O44": [9.61, 1.34, 3.92], "O46": [3.87, 2.57, 3.16], "O50": [2.78, 2.57, 10.95], "O52": [7.59, 2.27, 8.63], "O56": [3.13, 2.56, 6.27], "O57": [4.65, 0.38, 1.94], "O61": [3.6, 9.63, 10.41], "O62": [3.69, 7.58, 5.23], "Sn65": [6.38, 3.26, 7.31], "Sn66": [3.64, 0.56, 10.87], "Sn67": [3.38, 3.96, 1.48], "Sn76": [0.33, 0.6, 5.09], "Sn77": [6.3, 2.05, 3.73], "Sn82": [1.41, 5.64, 9.49], "Sn83": [6.13, 10.1, 2.44], "Zn85": [6.67, 11.19, 9.97], "Zn86": [8.58, 9.51, 1.07], "Zn88": [3.39, 3.01, 9.03], "Zn89": [4.53, 5.77, 9.35], "Zn90": [8.42, 10.68, 4.12], "Zn92": [6.18, 3.16, 10.43], "Zn98": [8.58, 1.66, 11.71], "Zn99": [9.0, 3.35, 4.33], "Zn100": [0.36, 10.87, 1.32], "Zn102": [2.23, 8.73, 9.43], "Zn104": [0.76, 2.66, 10.47], "Si105": [1.18, 0.46, 8.36]}}]}